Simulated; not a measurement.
{"formula": "HfRh", "space_group": "Pm-3m", "property": "dilute substitutional solute", "of": {"solute": "Al"}, "method": {"name": "r²SCAN supercell, relaxed in a fixed cell and corrected for its strain", "program": "dft", "known_error": "In pure non-magnetic metals, plain r²SCAN missed 22 measured heats of solution by 0.13 eV on average and up to 0.5, 32 changes of volume by 0.6 Å³ and up to 3.8, with transition metals' the worst, and 18 bindings with a vacancy by 0.07 eV and up to 0.2, and all three heats at saturation were 0.3 to 0.7 eV too high; no compound was checked."}, "notes": ["One atom of Al took the place of one of Hf or Rh in a supercell of 54 atoms that repeats every 9.8 Å, and the atoms were relaxed in the fixed cell. Each of two unlike sites was calculated.", "The values leave out spin–orbit coupling.", "The remaining notes are on the crystal's structure and ground state.", "A real form can lie above another if it is made at high pressure or temperature. DFT can also misrank two forms, as r²SCAN puts rutile above anatase, and hcp Co above bcc."], "values": {"replaces": "Hf", "heat_of_solution_from_its_element_eV": -0.84, "chemical_potential_of_the_replaced_atom_for_that_heat_from_its_element_eV": -0.45, "heat_of_solution_at_saturation_eV": 0.49, "change_of_volume_Å3_per_solute_atom": -6.9}, "structure": {"cell": {"a": 3.254}, "sites": [["Hf", "1a", 0, 0, 0], ["Rh", "1b", 0.5, 0.5, 0.5]], "relaxed_in": "r²SCAN", "starting_structure": "a measured one from the Crystallography Open Database"}, "ground_state": {"method": "r²SCAN", "program": "dft", "energy_above_hull_meV_per_atom": 71, "magnetic_order": "none"}, "notes_on_the_results": {"notes": ["Its heat of solution on Hf is −0.84 eV, counted from fcc Al (space group Fm-3m), so dissolving it gives off heat. That is for the growth of the host that favours the solute most, with a chemical potential, counted from the element at 0 K, of −0.45 eV for Hf, in equilibrium with solid Hf₃Rh₄ from Alexandria. The heat would be −0.31 eV on Rh, in the growth that favours each. So those differences needn't be site preferences. The Al prefers the site of Hf to that of Rh by 0.75 eV where the host is grown poorest in Hf, and the site of Hf to that of Rh by 0.30 eV where it is poorest in Rh. At saturation the heat on Hf is 0.49 eV, with chemical potentials, counted from the elements at 0 K, of −1.10 eV for Al and −0.22 eV for Hf, in equilibrium with solid Rh₂HfAl from OQMD. That heat depends on how stable solid Rh₂HfAl really is, for which only a predicted structure was used. The higher the heat at saturation, the less dissolves.", "With the Al on Hf, relaxing moves the nearest atoms: 8 Rh by 0.06 Å inwards; 6 Hf by 0.06 Å inwards. The Al stays on the site, and as nearest neighbours has 8 Rh at 2.76 Å and 6 Hf at 3.20 Å. By the cell's stress and the host's bulk modulus, each atom of Al would shrink the crystal by 6.9 Å³, or 40% of a mean atom's volume. For the fixed cell's strain, 0.02 eV has been taken off its energy there. The Al has next to no moment.", "On Rh the Al would change the volume by +5.4 Å³, and has 8 Hf at 2.86 Å and 6 Rh at 2.98 Å.", "No site between the atoms was calculated. Each cell was relaxed again after the Al had been pushed 0.3 Å off its place, so that no symmetry could hold it. That gained no more than 0.02 eV. A lower form may still have been missed. Zero-point motion and the entropy of vibrations are left out.", "The remaining notes are on the crystal's structure and ground state.", "The crystal lies 71 meV per atom above another structure of this formula, one built by analogy with a form of ZrRh, in space group Cmcm."]}, "run_times": {"this_property": ["Choice of a supercell: 3 s on 16 vCPUs (AMD EPYC).", "r²SCAN single point, 3 runs (2 atoms, 6,912 k-points): 4 to 8 s each on 4 vCPUs (AMD EPYC), summing to 16 s.", "r²SCAN single point, 5 runs (54 atoms): from 49 s (3×3×3 k-mesh, spin-polarised) to 3.1 min (256 k-points, spin-polarised) on 16 vCPUs, summing to 7.3 min.", "r²SCAN relaxation in a fixed cell, 7 runs (54 atoms, 3×3×3 k-mesh): from 15 s (4 steps) to 5.8 min (spin-polarised, 4 steps) on 16 vCPUs, summing to 13 min.", "Together these used 5.5 vCPU-hours.", "Its runs, timed or not, include those on the perfect crystal, but not any shared ones behind its elements' energies and its competing phases."]}}